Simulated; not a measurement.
{"formula": "La3NiPt", "space_group": "C2/m", "property": "Bader charges", "method": {"name": "r²SCAN, with Bader's analysis of the density", "program": "our DFT code", "known_error": "In our tests on over 100 crystals, our DFT code's and VASP's mean charges of an element differed by 0.01 e in the median, and by about 0.3 e at most, in perchlorates, where our DFT code's match a calculation with all the electrons."}, "notes": ["Sites are numbered by element in the order of the structure's list, and are given only where an element's atoms differ by 0.05 e or more.", "A Bader charge is not an oxidation state: in a salt it's usually smaller, and in an alloy it also counts how the atoms share the space.", "Our own script averages the atoms' charges, and gives any maximum of the density on a bond between two like atoms of a non-metal or metalloid to those atoms.", "Electrons between the atoms, as in an electride, count as an atom's unless the density has a maximum there.", "The values leave out spin–orbit coupling."], "caution": "The crystal's structure or ground state is in some doubt; see the notes after the results.", "values": {"mean_charges_e": {"La": 1.01, "Ni": -1.2, "Pt": -1.84}, "charges_of_unlike_sites_e": {"La1": 0.84, "La2": 1.25, "La3": 0.94}, "mean_basin_volumes_Å3": {"La": 27.6, "Ni": 22.9, "Pt": 31.9}}, "structure": {"cell": {"a": 20.672, "b": 3.998, "c": 6.804, "beta": 101.76}, "sites": [["La", "4i", -0.0015, 0, 0.2505], ["La", "4i", 0.1834, 0, 0.1191], ["La", "4i", 0.3577, 0, 0.4268], ["Ni", "4i", 0.2347, 0, 0.6073], ["Pt", "4i", 0.4213, 0, 0.947]], "relaxed_in": "r²SCAN", "starting_structure": "a calculated one from the Alexandria database"}, "ground_state": {"method": "r²SCAN", "program": "our DFT code", "energy_above_hull_meV_per_atom": 57, "magnetic_order": "ferromagnetic"}, "notes_on_the_results": {"notes": ["The remaining notes are on the crystal's structure and ground state.", "Another structure of this formula, one from Alexandria in space group P2_1/m, lies 22 meV per atom below the crystal.", "DFT often gives a metal weak moments that the real one lacks, so this one's may not be real."]}, "run_times": {"this_property": ["Our DFT code, r²SCAN single point with Bader charges (10 atoms, 405 k-points, spin-polarised): 2.5 min on 16 vCPUs (Intel Xeon)."]}}